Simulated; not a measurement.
{"formula": "VRuRh6", "space_group": "P4/mmm", "property": "Bader charges", "method": {"name": "r²SCAN, with Bader's analysis of the density", "program": "our DFT code", "known_error": "In our tests on over 100 crystals, our DFT code's and VASP's mean charges of an element differed by 0.01 e in the median, and by about 0.3 e at most, in perchlorates, where our DFT code's match a calculation with all the electrons."}, "notes": ["A Bader charge is not an oxidation state: in a salt it's usually smaller, and in an alloy it also counts how the atoms share the space.", "Our own script averages the atoms' charges, and gives any maximum of the density on a bond between two like atoms of a non-metal or metalloid to those atoms.", "Electrons between the atoms, as in an electride, count as an atom's unless the density has a maximum there.", "The remaining notes are on the crystal's structure and ground state.", "r²SCAN can give a metal moments that are too large, or that the real one lacks, and can choose the wrong order."], "caution": "The crystal's structure or ground state is in some doubt; see the notes after the results.", "structure": {"cell": {"a": 5.364, "c": 3.794}, "sites": [["V", "1a", 0, 0, 0], ["Ru", "1c", 0.5, 0.5, 0], ["Rh", "2f", 0, 0.5, 0], ["Rh", "4k", 0.2484, 0.2484, 0.5]], "relaxed_in": "r²SCAN", "starting_structure": "a calculated one from the Alexandria database"}, "values": {"mean_charges_e": {"V": 1.28, "Ru": 0.26, "Rh": -0.26}, "mean_basin_volumes_Å3": {"V": 9.2, "Ru": 13.5, "Rh": 14.4}}, "ground_state": {"method": "r²SCAN", "program": "our DFT code", "energy_above_hull_meV_per_atom": 59, "magnetic_order": "ferromagnetic"}, "notes_on_the_results": {"notes": ["The remaining notes are on the crystal's structure and ground state.", "The ground state leaves out spin–orbit coupling, which is strong on Ru, and can change or remove the moments, and with them the order and any gap."]}, "run_times": {"this_property": ["Our DFT code, r²SCAN single point with Bader charges (8 atoms, 1,024 k-points, spin-polarised): 2.3 min on 4 vCPUs (AMD EPYC)."]}}